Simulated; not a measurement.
{"step": "CH3CH2I* → CH2CH2I* + H*", "covered_by": "(Cp)*, 3 in the cell, or 1.9 a nm²", "abbreviations": {"Cp": "cyclopentadienyl, C5H5"}, "face": "Rh(111)", "about": "Part of a network of reactions for the thermal atomic layer deposition of Rh on itself. The slab was cut from the crystal at rev-vdW-DF2's lattice (a = 3.811 Å), and is 6.6 Å thick, with its lowest 50% of atoms held. In rev-vdW-DF2's tests of this slab with Cl, CO and an adatom, a finer k-mesh than the energies' moved an energy of adsorption by up to 0.01 eV (0.6%), a wider cell (where the site was the same) by 0.04 eV (2.1%), and more held layers by 0.06 eV (3.0%), where the percentages are of those energies' mean size. The clean slab has no moment in rev-vdW-DF2, but r²SCAN+rVV10 has a magnetic state that is 3 meV an atom lower, which isn't used.", "method": "Plane-wave PAW DFT in our DFT code. rev-vdW-DF2 made the structures and vibrations, from starts that learned potentials proposed, and r²SCAN+rVV10, optB88-vdW and RPBE are single points on those structures. optB88-vdW is close kin to rev-vdW-DF2, so their agreement shows little. RPBE has no dispersion, so it binds large fragments too weakly, to the slab and to each other. A star marks what is adsorbed. Energies are electronic, with no zero-point energy unless they say so. PET-MAD ran with D3 dispersion. The slab is Rh100, with its lowest 50 atoms held, in a cell of 1.57 nm² by 25 Å, with a dipole correction. Its k-mesh is 2×2 shifted for structures and 3×3 for energies, which are extrapolated from a Gaussian smearing of 0.2 eV. Each energy had a search for lower electronic states. rev-vdW-DF2's also tested for a magnet, and the other methods have spin only where it found one. In a bond or a structure the slab's atoms are marked (s) and the layer's (l), and z is from the slab's highest atom under the layer alone. Atoms count as bonded within 1.22 times the sum of their covalent radii plus 0.1 Å, and hollows of different stacking aren't told apart. Wavenumbers are with the slab held still, so by the reduced mass the stretch of a bond to one of its atoms is too low, by up to about half where that atom is much the lighter. The layer is held still too, so the stretch of a heavy atom's bond to one of its light atoms can be several times too low. The layer's copies are spectators, and whatever the equation names is added to them. Every structure has that same count, which stay whole on the slab but are arranged anew, and its energy is taken against the layer alone, as its own search arranged it, which needn't be the lowest way. What is added can squeeze the spectators into the rest of a small cell, which can cost more than on a wide face at this coverage. Only a metal atom that is added, bare or in a complex, may bond to spectators, and not if one of its ligands is their like. Any other bond to one counts as another species, and so as another step. Whether such a layer would form, or last at a process's temperature, isn't tested here. Each reactant and product is at its lowest found, in a cell of its own with the whole layer.", "the_layer_alone_in_rev-vdW-DF2": {"copies_by_their_bonds": {"C to 1 Rh (×5)": 3}}, "search": "The learned potential PET-MAD began 18 scans and 40 guesses with the bonds half made, tried tops in 112 further arrangements of the spectators, and refined the lowest. DFT tried 4 of its lowest paths, and a lower one may exist. Moves between sites, of the spectators too, are taken to be faster than the step.", "known_errors": ["Against 15 barriers of small molecules on Ru, Rh, Ir and NiAl, derived from measurements (three are those of functionals that match molecular beams, one of them RPBE), the mean absolute error was 0.41 eV (46% of the mean size) in rev-vdW-DF2, 0.50 (55%) in r²SCAN+rVV10, 0.35 (39%) in optB88-vdW and 0.16 (18%) in RPBE. On average rev-vdW-DF2 put the 7 from the gas 0.56 eV (77%) too low, the 5 splittings on the surface 0.29 eV (31%) too low and the 3 recombinations 0.28 eV (22%) too high. In rev-vdW-DF2, 29 differences between them of over 0.2 eV (0.87 on average) were 58% off, and 86% had the right sign. So rev-vdW-DF2 missed our pass mark (0.2 eV and 25%, with differences under 50% off and 85% right in sign). RPBE met it. Trends between faces are barely tested. No measured case had a halogen, a precursor or a large ligand, or was on Mo or a silicide.", "That check is of clean faces. Among spectators only two values were checked, water's binding among O on Ru and CO's barrier to burning among O on Rh (with 0.44 of a layer, against the measured 0.5), and the mean absolute error was 0.18 eV (20% of the mean size) in rev-vdW-DF2, 0.33 (37%) in r²SCAN+rVV10, 0.18 (21%) in optB88-vdW and 0.27 (30%) in RPBE. These are too few for a pass.", "A lower arrangement may exist. A fragment that is no step's reactant has seldom had such a start.", "Of 161 random states and tops on covered faces, a search twice as long from another seed found one lower by over 0.1 eV for 29 (18%), by 1.12 eV at most, and only a higher one for 25. It found one for 1 of the 2 that had none.", "In 14 random cases with no spin in the narrower cells, VASP's r²SCAN+rVV10 gave the saddles' heights over their two ends within 0.008 eV of this program's on average (1.0% of their mean size), and 0.04 eV at worst."], "outcome": "On the lowest proposed path DFT couldn't converge this step's saddle, so the barrier is only an estimate, which may be too high or too low. The top is no stationary point: DFT relaxed it with its reacting coordinates held where PET-MAD's path was highest, and with springs on any other bond within the adsorbate that was about to part. ", "top_above_the_reactants_eV": {"clean": {"rev-vdW-DF2": 0.19, "r²SCAN+rVV10": 0.21, "optB88-vdW": 0.2, "RPBE": 0.26}}, "top_above_the_free_molecule_eV": {"clean": {"rev-vdW-DF2": -1.15, "r²SCAN+rVV10": -1.36, "optB88-vdW": -1.12, "RPBE": -0.06}}, "reaction_energy_eV": {"covered": {"rev-vdW-DF2": 0.13, "r²SCAN+rVV10": 0.05, "optB88-vdW": 0.16, "RPBE": 0.34, "range": "0.29 eV, 171% of their mean size (0.11 eV without RPBE)", "signs": "agree"}}, "in_rev-vdW-DF2": {"apart": {"CH3CH2I*": "I to 3 Rh", "CH2CH2I*": "C to 1 Rh; I to 1 Rh", "H*": "H to 3 Rh"}, "at_the_top": {"bonds_to_the_slab_Å": {"C1–Rh(s)": [2.27], "H2–Rh(s)": [1.66], "I8–Rh(s)": [2.67, 2.69, 2.86]}, "own_bonds_Å": {"C1–H3": 1.1, "C1–H4": 1.11, "C1–C5": 1.49, "C5–H6": 1.1, "C5–H7": 1.1, "C5–I8": 2.35}, "bader_charge_e": 0.02, "bader_charges_e": {"C1": -0.12, "H2": 0.03, "H3": 0.02, "H4": 0.04, "C5": -0.12, "H6": 0.03, "H7": 0.02, "I8": 0.13}, "work_function_eV": {"the_layer_alone": 4.02, "with_it": 3.77}, "wavenumbers_cm-1": "910i 55 60 88 108 119 223 287 356 493 699 783 938 971 1020 1080 1176 1376 1400 1718 2881 2928 2979 3059", "to_the_nearest_spectators_Å": ["H3–H(l) 2.51", "I8–H(l) 3.16", "I8–H(l) 3.38"]}}, "notes": ["Some of the clean face's values are from a cell of another width.", "Past the top further bonds part, to give C2H4* + H* + I*, so the path doesn't end at the equation's products.", "In RPBE the reactant lies above the free molecule at this structure, so barriers and rates from that state mean little there."], "doubts": ["The barrier to getting through the layer from the gas has no estimate here, and may be what limits this step.", "Some of these results are doubtful; see the notes after them."], "notes_on_the_results": {"doubts": ["In rev-vdW-DF2 3 of 4 starts of CH2CH2I* didn't stay as they were."]}, "run_times": ["a search for a fragment's layers with the learned potential PET-MAD (160 atoms): 1,438 s on 16 vCPUs (AMD EPYC).", "anneals by molecular dynamics, and relaxations with a learned potential, and not DFT (130 atoms): 100 s on one shared H100.", "relaxations with a learned potential, and not DFT (130 atoms): 1 s on one shared H100.", "rev-vdW-DF2 relaxation of a slab in our DFT code, 4 runs (130 atoms): 118 to 147 s each on 16 vCPUs (AMD EPYC).", "rev-vdW-DF2 single point on a slab in our DFT code, with a search for lower electronic states, 3 runs (130 to 138 atoms): 117 to 2,978 s each on 16 vCPUs (AMD EPYC, Intel Xeon).", "a search for a fragment's poses with the learned potential PET-MAD (108 atoms): 525 s on 16 vCPUs (Intel Xeon).", "a search for a step's saddles with the learned potential PET-MAD, 2 runs (108 to 138 atoms): 1,815 to 1,984 s each on 16 vCPUs (AMD EPYC, Intel Xeon).", "a search for a fragment's poses among spectators with the learned potential PET-MAD (138 atoms): 667 s on 16 vCPUs (AMD EPYC).", "rev-vdW-DF2 search for a saddle and its ends in our DFT code, with the learned potential PET-MAD choosing the steps (138 atoms): 12,616 s on 16 vCPUs (Intel Xeon).", "r²SCAN+rVV10 single point on a slab in our DFT code, with a search for lower electronic states, 2 runs (130 to 138 atoms): 287 to 697 s each on 16 vCPUs (AMD EPYC, Intel Xeon).", "optB88-vdW single point on a slab in our DFT code, with a search for lower electronic states, 2 runs (130 to 138 atoms): 89 to 158 s each on 16 vCPUs (AMD EPYC).", "RPBE single point on a slab in our DFT code, with a search for lower electronic states, 2 runs (130 to 138 atoms): 77 to 79 s each on 16 vCPUs (AMD EPYC).", "rev-vdW-DF2 force constants of an adsorbate by finite differences in our DFT code, 2 runs (138 atoms): 1,125 to 1,285 s each on 16 vCPUs (AMD EPYC, Intel Xeon)."]}